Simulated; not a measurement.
{"formula": "BaSrCu2Se2F2", "space_group": "P4mm", "property": "point defect", "of": {"defect": "F vacancy"}, "method": {"name": "HSE06 supercell at one k-point, with the atoms held where r²SCAN left them after a search in PBEsol, and corrected for its size", "program": "VASP 6.6.1, with our DFT code for the band gap and the permittivities, and pydefect 0.10.1 for the correction", "known_error": "Seven anion vacancies' levels were 0.5 eV from measured ones on average."}, "notes": ["Charges from +1 to −1 were calculated, in a supercell of 64 atoms whose images lie 11.7 Å apart. There, at one mean-value k-point, away from Γ, VASP relaxed six defect structures with PBEsol, and then, with r²SCAN, the best at each charge that the defect held. A relaxation stops, often at its first step in the second functional, once it is predicted to gain under 4 meV more in the first or 8 meV in the second, and that gain is counted. One that runs out of steps may have up to 50 meV left. The size correction (after Kumagai and Oba) uses a static permittivity of 11.9 to 13.1 by axis.", "The remaining notes are on the crystal's structure and ground state.", "r²SCAN puts Cu's and Ag's filled d levels too high, so such a compound's gap is typically 0.6 to 1.1 eV too narrow, and can close."], "caution": "Some of these results are doubtful; see the notes after them.", "structure": {"cell": {"a": 4.134, "c": 9.022}, "sites": [["Ba", "1a", 0, 0, 0], ["Sr", "1b", 0.5, 0.5, 0.3323], ["Cu", "2c", 0.5, 0, 0.659], ["Se", "1a", 0, 0, 0.501], ["Se", "1b", 0.5, 0.5, 0.8199], ["F", "2c", 0.5, 0, 0.1803]], "relaxed_in": "r²SCAN", "starting_structure": "a calculated one from the Open Quantum Materials Database"}, "values": {"host_band_gap_eV": 2.53, "stable_charges": [1, 0], "transition_levels": [{"charges": "+1/0", "above_valence_band_eV": 1.67, "below_conduction_band_eV": 0.86}]}, "ground_state": {"method": "r²SCAN", "program": "our DFT code", "energy_above_hull_meV_per_atom": 6, "magnetic_order": "none"}, "notes_on_the_results": {"notes": ["VASP then ran HSE06 on three of the defect's structures and on the perfect cell, with the atoms held. Those are the states that were stable in r²SCAN or might become so, and the hybrid hasn't tested any other charge. The valence-band top is the perfect cell's highest level, moved by r²SCAN's step from its k-point to the true top, and the gap of 2.5 eV is HSE06's by our DFT code.", "As the Fermi level rises through the gap, the defect's charge goes from +1 to 0. (+1/0) lies 1.67 eV above the valence-band top and 0.86 eV below the conduction-band bottom. No negative state was found to be stable in the gap (though the crossing (0/−1) lies only 0.23 eV inside the conduction band).", "Counting from the valence-band top, the study from r²SCAN's energies, in the same gap, has (+1/0) at 1.65 eV.", "At a charge of +1, its 2 nearest Sr (at first 2.48 Å away) move about 0.2 Å outwards, its 2 nearest Ba (at first 2.63 Å away) move about 0.1 Å outwards, and its 4 nearest F (at first 2.92 Å away) move about 0.15 Å inwards. At a charge of 0, with one unpaired electron and 75% of the atoms' spin on two Ba and two Sr, its 2 nearest Sr (at first 2.48 Å away) move about 0.05 Å outwards, its 2 nearest Ba (at first 2.63 Å away) move by under 0.05 Å on average, and its 4 nearest F (at first 2.92 Å away) move by under 0.05 Å on average.", "HSE06 often makes so wide a gap too narrow, by a few tenths of an eV or, in the widest, by over 2 eV, so levels may lie further from one edge or both than is given, and one just inside the true gap may be missed."]}, "run_times": {"this_property": ["Our DFT code, r²SCAN single point (8 atoms, 64 k-points): 7 s on 4 vCPUs (Intel Xeon).", "Our DFT code, HSE06 single point (8 atoms, 64 k-points): 15 s on 16 vCPUs (AMD EPYC).", "Our DFT code, r²SCAN single point with band energies (8 atoms, 128 k-points, bands at 4 k-points): 12 s on 4 vCPUs (Intel Xeon).", "Our DFT code, r²SCAN DFPT Γ-point phonons, permittivity and Born charges with their ground state (8 atoms, 100 k-points, further k-points of its own for the field's response): 36 s on 16 vCPUs (AMD EPYC).", "pydefect, finite-size charge corrections, 7 runs: 1 to 3 s each on 4 vCPUs, summing to 14 s.", "Its runs, timed or not, include those on the perfect crystal, and the semilocal search for the defect's structures."]}}